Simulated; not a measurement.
{"formula": "C3H3F3NNaO3S", "space_group": "Pnma", "property": "Bader charges", "method": {"name": "r²SCAN+rVV10, with Bader's analysis of the density", "program": "our DFT code", "known_error": "In our tests on over 100 crystals, our DFT code's and VASP's mean charges of an element differed by 0.01 e in the median, and by about 0.3 e at most, in perchlorates, where our DFT code's match a calculation with all the electrons."}, "notes": ["Sites are numbered by element in the order of the structure's list, and are given only where an element's atoms differ by 0.05 e or more.", "A Bader charge is not an oxidation state: in a salt it's usually smaller, and in an alloy it also counts how the atoms share the space.", "Our own script averages the atoms' charges, and gives any maximum of the density on a bond between two like atoms of a non-metal or metalloid to those atoms.", "The remaining notes are on the crystal's structure and ground state.", "The gap in r²SCAN+rVV10 is typically 20 to 30% too narrow, by our tests."], "values": {"mean_charges_e": {"Na": 0.91, "C": 0.95, "O": -1.41, "N": -1.39, "H": 0.12, "S": 3.53, "F": -0.67}, "charges_of_unlike_sites_e": {"C1": 1.0, "C2": 0.06, "C3": 1.79}, "mean_basin_volumes_Å3": {"Na": 8.6, "C": 7.7, "O": 17.4, "N": 21.7, "H": 6.1, "S": 4.7, "F": 15.7}}, "structure": {"cell": {"a": 19.853, "b": 7.503, "c": 4.81}, "sites": [["Na", "4a", 0, 0, 0], ["C", "4c", 0.1157, 0.25, 0.3592], ["C", "4c", 0.1674, 0.25, 0.5695], ["C", "4c", 0.3328, 0.25, 0.8653], ["O", "4c", 0.4606, 0.25, 0.7554], ["O", "8d", 0.0776, 0.5866, 0.6653], ["N", "4c", 0.0749, 0.25, 0.1881], ["H", "4c", 0.2166, 0.25, 0.4703], ["H", "8d", 0.1617, 0.1314, 0.6983], ["S", "4c", 0.4195, 0.25, 0.0056], ["F", "4c", 0.2873, 0.25, 0.0716], ["F", "8d", 0.1781, 0.6055, 0.2084]], "relaxed_in": "r²SCAN+rVV10", "starting_structure": "a measured one from the Crystallography Open Database"}, "ground_state": {"method": "r²SCAN+rVV10", "program": "our DFT code", "energy_above_hull_meV_per_atom": 282, "magnetic_order": "none"}, "notes_on_the_results": {"notes": ["The remaining notes are on the crystal's structure and ground state.", "Its volume ends 5% smaller than in the measured structure from which it began. The calculation leaves out thermal and zero-point expansion."]}, "run_times": {"this_property": ["Our DFT code, r²SCAN+rVV10 single point with Bader charges (60 atoms, 72 k-points): 46 s on 16 vCPUs (AMD EPYC)."]}}